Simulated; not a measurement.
{"formula": "AgCrMo2O8", "space_group": "P-3m1", "property": "altermagnetism and spin splitting", "method": {"name": "r²SCAN+U (U = 1 eV on Cr and 2.7 eV on Mo)", "program": "dft", "known_error": "Its classing of a given order agreed with a second analysis for all 137 antiferromagnets in our tests, so it is as sure as the calculated order and structure."}, "notes": ["These values belong to the calculated collinear order, which may well not be the real one, and another order would have others.", "The remaining notes are on the crystal's structure and ground state.", "In our tests on oxides, the gap in r²SCAN with a U missed measured ones by 0.5 eV on average, and was about as often too wide as too narrow.", "r²SCAN+U can choose the wrong magnetic order, or give one to a crystal that really has none."], "values": {"is_altermagnet": false, "largest_spin_moment_within_a_sphere_μB": 2.37}, "structure": {"cell": {"a": 5.656, "c": 6.336}, "sites": [["Ag", "1a", 0, 0, 0], ["Cr", "1b", 0, 0, 0.5], ["Mo", "2d", "1/3", "2/3", 0.2264], ["O", "2d", "1/3", "2/3", 0.9555], ["O", "6i", 0.1604, 0.8396, 0.3151]], "relaxed_in": "r²SCAN+U (U = 1 eV on Cr and 2.7 eV on Mo)", "starting_structure": "a calculated one from the Alexandria database"}, "ground_state": {"method": "r²SCAN+U", "program": "dft", "energy_above_hull_meV_per_atom": 27, "magnetic_order": "antiferromagnetic"}, "notes_on_the_results": {"notes": ["In the calculated order, spins are opposed in 2/3 of the Cr–Cr pairs at 5.66 Å and in none at 6.34 Å. The real crystal's pattern can be another.", "It isn't an altermagnet, since a translation takes one spin's atoms to the other's, which makes the two spins' bands the same at every k-point. None of the orders that were searched is one."]}}